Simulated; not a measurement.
{"formula": "Pd4Cu4Au", "space_group": "I4/mmm", "property": "Mössbauer parameters", "of": {"nucleus": "197Au"}, "method": {"name": "r²SCAN", "program": "dft", "known_error": "Those of linear gold(I) were 11 to 38% too small, and those of square-planar gold(III) up to 1.9 mm/s off, most of all where the measured one is near zero."}, "notes": ["Spin–orbit coupling is left out, which can move the gradients at and beside Au. In our tests it moved some heavy elements' by next to nothing, and Bi's in Bi₂Se₃ by over half."], "values": {"sites": {"Au": {"isomer_shift_mm_per_s": null, "quadrupole_splitting_mm_per_s": -0.55, "Vzz_1e21_V_per_m2": -5.15, "asymmetry": 0, "Vzz_axis": "along c"}}}, "structure": {"cell": {"a": 8.013, "c": 3.867}, "sites": [["Pd", "8h", 0.3289, 0.3289, 0], ["Cu", "8i", 0.3429, 0, 0], ["Au", "2a", 0, 0, 0]], "relaxed_in": "r²SCAN", "starting_structure": "a calculated one from the Alexandria database"}, "ground_state": {"method": "r²SCAN", "program": "dft", "energy_above_hull_meV_per_atom": 51, "magnetic_order": "none"}, "notes_on_the_results": {"notes": ["The parameters are for atoms at rest. Velocities are for the γ ray of 77.3 keV. The splitting has the sign of eQVzz, for the ground level's tabulated quadrupole moment Q of +547 mb (Stone, IAEA, INDC(NDS)-0833, 2021).", "At Au the isomer shift comes out as +1.91 mm/s.", "By Löwdin's projections in the DFT code, Au's d orbitals hold 9.70 electrons, and dxy + dx²−y² − (dxz + dyz)/2 − dz² is +0.02, with z along the axis of Vzz. These counts move charge from anions to cations, so they compare only between sites with like neighbours, and to about 0.03 electron. A positive imbalance makes Vzz more positive, but uneven p orbitals, which aren't counted, often outweigh it.", "The isomer shift is against a source in Pt, from the density at the nucleus by a straight line that is fitted to the measured shifts of 12 sites. It misses those by nearly a fifth of their range, so the shift isn't given as a value."]}, "run_times": {"this_property": ["r²SCAN single point with electric field gradients (9 atoms, 3,000 k-points): 48 s on 4 vCPUs (Intel Xeon).", "r²SCAN single point with electric field gradients on a coarser k-mesh as a check (9 atoms, 1,536 k-points): 24 s on 4 vCPUs (Intel Xeon).", "r²SCAN single point (9 atoms, 648 k-points): 30 s on 4 vCPUs (AMD EPYC).", "Together these used 6.8 vCPU-minutes."]}}